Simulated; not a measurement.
{"formula": "NiSn4", "space_group": "Fddd", "property": "Bader charges", "method": {"name": "r²SCAN, with Bader's analysis of the density", "program": "our DFT code", "known_error": "In our tests on over 100 crystals, our DFT code's and VASP's mean charges of an element differed by 0.01 e in the median, and by about 0.3 e at most, in perchlorates, where our DFT code's match a calculation with all the electrons."}, "notes": ["A Bader charge is not an oxidation state: in a salt it's usually smaller, and in an alloy it also counts how the atoms share the space.", "Our own script averages the atoms' charges, and gives any maximum of the density on a bond between two like atoms of a non-metal or metalloid to those atoms.", "Electrons between the atoms, as in an electride, count as an atom's unless the density has a maximum there.", "The values leave out spin–orbit coupling.", "The remaining notes are on the crystal's structure and ground state.", "r²SCAN puts grey tin, the reference for Sn, about 0.1 eV per atom too far below white tin, the metal (against the real difference in Mehl et al., arXiv:2010.07168). So a metal's formation energy can be about 0.1 eV too high for each Sn atom, as our fit to measured intermetallics also finds, with a wide scatter. That changes its energy above the hull only where elemental Sn is a competing phase."], "caution": "The crystal's structure or ground state is in some doubt; see the notes after the results.", "structure": {"origin_choice": 2, "cell": {"a": 6.722, "b": 11.115, "c": 12.652}, "sites": [["Ni", "8a", 0.125, 0.125, 0.125], ["Sn", "32h", 0.0885, 0.3449, 0.0116]], "relaxed_in": "r²SCAN", "starting_structure": "a calculated one from the Open Quantum Materials Database"}, "values": {"mean_charges_e": {"Ni": -0.42, "Sn": 0.1}, "mean_basin_volumes_Å3": {"Ni": 15.0, "Sn": 25.8}}, "ground_state": {"method": "r²SCAN", "program": "our DFT code", "energy_above_hull_meV_per_atom": 105, "magnetic_order": "none"}, "notes_on_the_results": {"notes": ["The remaining notes are on the crystal's structure and ground state.", "The crystal's relaxation moved far from the starting structure.", "The crystal's relaxation began in space group Fdd2 with 10 atoms in the primitive cell, and ended within 0.03 Å of the higher symmetry of space group Fddd.", "Another structure of this formula, one built by analogy in space group Ccce, lies 22 meV per atom below the crystal."]}, "run_times": {"this_property": ["Our DFT code, r²SCAN single point with Bader charges (10 atoms, 384 k-points): 40 s on 4 vCPUs (AMD EPYC)."]}}